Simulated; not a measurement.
{"formula": "C6H2Cl4InN2S4", "space_group": "Cmcm", "property": "electric field gradients and quadrupole couplings", "method": {"name": "r²SCAN+rVV10", "program": "dft", "known_error": "In our tests on 74 crystals, none a known magnet or with a U, 83 quadrupole couplings lay typically 10% from the measured ones, but small ones can be far off, and in four salts with nearly degenerate d orbitals Fe's Mössbauer splittings were mostly 1.6 to 3 times too large."}, "notes": ["The gradients are for atoms at rest. Vzz is the tensor's principal value of largest size. A coupling is the size of eQVzz/h, for the isotope's tabulated quadrupole moment Q (Stone, IAEA, INDC(NDS)-0833, 2021). A site's number counts its element's sites in the structure's order.", "Spin–orbit coupling is left out, which can move the gradients at and beside In. In our tests it moved some heavy elements' by next to nothing, and Bi's in Bi₂Se₃ by over half.", "The gradients are those of the magnetic state, whose order, uneven filling of the orbitals or slight distortion can give a site a gradient or an asymmetry that the structure's symmetry forbids. Where it makes a site's atoms differ, the largest is given. An NQR line leaves out the hyperfine field of that order, which would split it.", "Our tests had no ²H, and no ¹⁴N in a molecule. Where water or a CH₃, NH₃ or NH₄ group turns, a measured coupling is an average, and can be far smaller.", "The remaining notes are on the crystal's structure and ground state.", "r²SCAN+rVV10 can choose the wrong magnetic order, or give one to a crystal that really has none."], "caution": "The crystal's structure or ground state is in some doubt; see the notes after the results.", "values": {"sites": {"In": {"Vzz_1e21_V_per_m2": -9.32, "asymmetry": 0.73, "isotope": "115In", "quadrupole_coupling_size_MHz": 174, "highest_NQR_line_MHz": 27.7}, "C1": {"Vzz_1e21_V_per_m2": 2.12, "asymmetry": 0.74}, "C2": {"Vzz_1e21_V_per_m2": -2.15, "asymmetry": 0.55}, "N": {"Vzz_1e21_V_per_m2": 6.42, "asymmetry": 0.48, "isotope": "14N", "quadrupole_coupling_size_MHz": 3.18, "highest_NQR_line_MHz": 2.76}, "H": {"Vzz_1e21_V_per_m2": 2.72, "asymmetry": 0.08, "isotope": "2H", "quadrupole_coupling_size_MHz": 0.188, "highest_NQR_line_MHz": 0.144}, "S": {"Vzz_1e21_V_per_m2": 19.9, "asymmetry": 0.36, "isotope": "33S", "quadrupole_coupling_size_MHz": 33.3, "highest_NQR_line_MHz": 17.0}, "Cl1": {"Vzz_1e21_V_per_m2": 12.9, "asymmetry": 0.22, "Vzz_axis": "towards a neighbouring In", "isotope": "35Cl", "quadrupole_coupling_size_MHz": 25.5, "highest_NQR_line_MHz": 12.8}, "Cl2": {"Vzz_1e21_V_per_m2": 13.4, "asymmetry": 0.06, "Vzz_axis": "towards a neighbouring In", "isotope": "35Cl", "quadrupole_coupling_size_MHz": 26.5, "highest_NQR_line_MHz": 13.3}}}, "structure": {"cell": {"a": 8.892, "b": 10.443, "c": 13.777}, "sites": [["In", "4c", 0, 0.0183, 0.25], ["C", "8e", 0.3383, 0, 0], ["C", "16h", 0.08, 0.4047, 0.0464], ["N", "8f", 0, 0.209, 0.1418], ["H", "8e", 0.2164, 0, 0], ["S", "16h", 0.1568, 0.2785, 0.1097], ["Cl", "8f", 0, 0.1221, 0.6066], ["Cl", "8g", 0.23, 0.5582, 0.25]], "relaxed_in": "r²SCAN+rVV10", "starting_structure": "a measured one from the Crystallography Open Database"}, "ground_state": {"method": "r²SCAN+rVV10", "program": "dft", "energy_above_hull_meV_per_atom": 249, "magnetic_order": "antiferromagnetic"}, "notes_on_the_results": {"notes": ["By Löwdin's projections, Cl1's p orbital along the axis of Vzz holds 1.71 electrons, and the two across it 1.92 each on average; Cl2's p orbital along the axis of Vzz holds 1.69 electrons, and the two across it 1.92 each on average. These counts move charge from anions to cations, so they compare only between sites with like neighbours, and to about 0.03 electron. In our tests such counts followed large changes of a gradient, but not always those of about 10%.", "The remaining notes are on the crystal's structure and ground state.", "In r²SCAN+rVV10, a gap as narrow as this crystal's is often half the real one, or less."]}, "run_times": {"this_property": ["r²SCAN+rVV10 single point with electric field gradients (76 atoms, 36 k-points, spin-polarised): 2.6 min on 16 vCPUs (AMD EPYC).", "r²SCAN+rVV10 single point (76 atoms, 36 k-points, spin-polarised): 3.5 min on 16 vCPUs (AMD EPYC).", "Together these used 97 vCPU-minutes."]}}